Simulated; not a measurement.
{"pair": "Sc–Se", "atomic_numbers": [21, 34], "series": ["Short-range repulsion between Sc and another atom", "Short-range repulsion between Se and another atom"], "about": "The energy of two neutral atoms as they're pushed together, over that of the separate atoms in the same method. It sets how an ion scatters and slows in plasma etching, sputtering and implantation. Each value is that of the lowest electronic state found with the nuclei at rest. A real collision can be too fast to stay in that state, and can eject electrons, and in a solid the neighbours change the last few eV.", "method": "All-electron calculations in PySCF, spin-unrestricted, with scalar relativity (spin-free X2C), Gaussian nuclei, density fitting and no spin–orbit coupling. The basis is Dyall's uncontracted all-electron triple-zeta one, to which we added even-tempered diffuse functions, and d and f functions in its gaps. It has no counterpoise correction. Of the functionals, r²SCAN is the main one, and only ωB97M-V has a term for dispersion.", "search": "At each distance r²SCAN searched the spins and the numbers of filled σ, π, δ and φ orbitals, in the like double-zeta basis, with real orbitals and the symmetry C2v. It moved one electron at a time, tried the neighbouring distances' configurations and orbitals, and tried opposite spins on the two atoms. The other methods ranked up to twelve of its configurations within 2 eV of its lowest, in that basis. Its own lowest few and each of theirs were then run in the triple-zeta basis, where each method gives its lowest. They all start from r²SCAN's orbitals, so they can miss a state that it puts higher or lacks, as where Hartree–Fock would part the two spins further, or slide into another of the same symmetry. No solution's stability was tested, so one may be a saddle point, and too high. For each free atom, up to eight within 2 eV were run in every method. A d-block atom was also run from every high-spin filling of its s and d orbitals, and of their hybrids. Under about 100 eV, Hartree–Fock then made a like search of its own for the pair, and gives the lower of its two results. MP2 and CCSD(T) weren't run on that search's states.", "correlated_methods": "CCSD(T) is unrestricted MP2 in the triple-zeta basis, plus the difference between CCSD(T) and MP2 in the double-zeta one, without its highest empty orbitals. For the pair it's the lowest over the configurations that are lowest in r²SCAN, ωB97M-V or MP2. A run with an amplitude over 0.6 has broken down, and isn't counted, for the pair or for an atom. CCSD(T) also needs the same Hartree–Fock determinant in both bases. So under 100 eV it isn't given where a jump in the difference between their MP2 correlation energies suggests otherwise, as at about 0.2% of points. MP2 and CCSD(T) correlate the outer 35 of the 55 electrons, and are given only at distances where a gap still lies between those and the rest. In MP2 tests of four heavy pairs that freeze shallow shells, that raised the repulsion by up to 4% at 20 to 110 eV, and by up to 16% at a few eV.", "formulas": "ZBL, Kr–C and Molière aren't calculations of this pair. They're the general screened Coulomb formulas that simulators of sputtering and implantation use, with the last two on Firsov's screening length, as in SDTrimSP's manual (Mutzke et al., report IPP 2019-02).", "numerical_checks": "A sample of 89 pairs was searched again, about twice as widely. Atoms with open d shells are the hardest to search, and there is one such atom in 39 of those pairs, and two in 14. Of the sample's 1845 distances, the second search was over 0.05 eV lower at 5 (at worst by 0.08 eV, for Mg–La at 2.2 Å, or 4% of its energy of 2.11 eV), and the first at 4 (at worst by 0.12 eV, for Br–Zr at 2 Å, or 7.1% of its energy of -1.67 eV). At 24 test geometries of 12 pairs, a much finer grid, exact integrals on the same density, and dropping fewer nearly dependent functions each moved r²SCAN's repulsion by at most 0.004 eV, and at most 0.7%.", "lab_check": "This sort of pair hasn't been checked against measurements, which we have only for pairs of noble gases. Pairs of noble gases missed our check against 26 curves of 14 pairs, which were fitted to the scattering of fast beams between 1954 and 1974, and mostly come from one review (Leonas, Sov. Phys. Usp. 15, 266 (1973)). At the middles of those curves, from 0.4 to 78 eV, r²SCAN's closest approach is off by a mean 5.4% (the mark was 5%, the signed mean is +3.7% and the worst 13%), CCSD(T)'s by 5.4% and the ZBL formula's by 9.7%. In its changes between pairs, of a mean 0.61 Å, r²SCAN is off by 21% (the mark was a third), with the right sign in 219 of the 222 over 0.1 Å.", "doubts": ["Some of these results are doubtful; see the notes after them."], "free_atoms_in_r²SCAN": {"Sc": {"spin": 1, "highest_filled_level_eV": -3.69}, "Se": {"spin": 2, "highest_filled_level_eV": -5.98}}, "energies_eV": [{"distance_Å": 0.25, "r²SCAN": 7778.7, "LDA": 7760.4, "PBE0": 7775.6, "ωB97M-V": 7780.3, "Hartree–Fock": 7789.2, "MP2": 7782.9, "CCSD(T)": 7784.1, "ZBL": 7800.9, "Kr–C": 7830.3, "Molière": 7776.1}, {"distance_Å": 0.3, "r²SCAN": 5062.5, "LDA": 5047.1, "PBE0": 5060.2, "ωB97M-V": 5064.1, "Hartree–Fock": 5071.9, "MP2": 5065.7, "CCSD(T)": 5066.7, "ZBL": 5086.8, "Kr–C": 5156.1, "Molière": 5282.0}, {"distance_Å": 0.35, "r²SCAN": 3491.2, "LDA": 3477.6, "PBE0": 3489.2, "ωB97M-V": 3492.8, "Hartree–Fock": 3500.0, "MP2": 3494.5, "CCSD(T)": 3495.4, "ZBL": 3460.2, "Kr–C": 3534.1, "Molière": 3755.8}, {"distance_Å": 0.4, "r²SCAN": 2498.3, "LDA": 2486.1, "PBE0": 2497.3, "ωB97M-V": 2500.3, "Hartree–Fock": 2510.2, "MP2": 2502.6, "CCSD(T)": 2503.8, "ZBL": 2432.7, "Kr–C": 2497.2, "Molière": 2758.9}, {"distance_Å": 0.45, "r²SCAN": 1758.7, "LDA": 1749.3, "PBE0": 1757.7, "ωB97M-V": 1760.1, "Hartree–Fock": 1765.4, "MP2": 1760.2, "CCSD(T)": 1761.3, "ZBL": 1756.5, "Kr–C": 1808.0, "Molière": 2075.2}, {"distance_Å": 0.5, "r²SCAN": 1260.2, "LDA": 1252.5, "PBE0": 1259.6, "ωB97M-V": 1261.6, "Hartree–Fock": 1266.4, "MP2": 1261.3, "CCSD(T)": 1262.3, "ZBL": 1296.2, "Kr–C": 1335.7, "Molière": 1588.6}, {"distance_Å": 0.6, "r²SCAN": 702.8, "LDA": 697.0, "PBE0": 702.7, "ωB97M-V": 704.3, "Hartree–Fock": 708.7, "MP2": 703.6, "CCSD(T)": 704.8, "ZBL": 743.2, "Kr–C": 765.3, "Molière": 966.2}, {"distance_Å": 0.7, "r²SCAN": 429.5, "LDA": 425.0, "PBE0": 429.8, "ωB97M-V": 431.1, "Hartree–Fock": 436.0, "MP2": 430.5, "CCSD(T)": 431.8, "ZBL": 448.9, "Kr–C": 461.5, "Molière": 607.9}, {"distance_Å": 0.8, "r²SCAN": 275.6, "LDA": 271.5, "PBE0": 276.0, "ωB97M-V": 277.2, "Hartree–Fock": 283.0, "MP2": 276.5, "CCSD(T)": 278.0, "ZBL": 281.8, "Kr–C": 289.2, "Molière": 391.3}, {"distance_Å": 0.9, "r²SCAN": 179.1, "LDA": 175.3, "PBE0": 179.6, "ωB97M-V": 180.6, "Hartree–Fock": 186.5, "MP2": 179.7, "CCSD(T)": 181.4, "ZBL": 182.3, "Kr–C": 186.8, "Molière": 256.2}, {"distance_Å": 1.0, "r²SCAN": 115.4, "LDA": 112.2, "PBE0": 115.9, "ωB97M-V": 117.2, "Hartree–Fock": 122.0, "MP2": 116.3, "CCSD(T)": 117.6, "ZBL": 120.8, "Kr–C": 123.4, "Molière": 169.8}, {"distance_Å": 1.1, "r²SCAN": 74.29, "LDA": 71.54, "PBE0": 74.83, "ωB97M-V": 75.9, "Hartree–Fock": 80.48, "MP2": 75.08, "CCSD(T)": 76.28, "ZBL": 81.71, "Kr–C": 82.96, "Molière": 113.8}, {"distance_Å": 1.2, "r²SCAN": 48.56, "LDA": 46.14, "PBE0": 49.11, "ωB97M-V": 49.85, "Hartree–Fock": 53.91, "MP2": 49.34, "CCSD(T)": 50.15, "ZBL": 56.28, "Kr–C": 56.55, "Molière": 76.84}, {"distance_Å": 1.3, "r²SCAN": 31.53, "LDA": 29.54, "PBE0": 32.11, "ωB97M-V": 32.83, "Hartree–Fock": 36.3, "MP2": 32.34, "CCSD(T)": 33.06, "ZBL": 39.4, "Kr–C": 38.98, "Molière": 52.26}, {"distance_Å": 1.4, "r²SCAN": 20.36, "LDA": 18.23, "PBE0": 20.64, "ωB97M-V": 21.16, "Hartree–Fock": 24.75, "MP2": 20.91, "CCSD(T)": 21.39, "ZBL": 27.99, "Kr–C": 27.1, "Molière": 35.76}, {"distance_Å": 1.5, "r²SCAN": 11.9, "LDA": 9.93, "PBE0": 12.2, "ωB97M-V": 12.82, "Hartree–Fock": 16.3, "MP2": 12.57, "CCSD(T)": 13.05, "ZBL": 20.16, "Kr–C": 18.97, "Molière": 24.59}, {"distance_Å": 1.6, "r²SCAN": 5.991, "LDA": 4.218, "PBE0": 6.29, "ωB97M-V": 6.908, "Hartree–Fock": 10.12, "MP2": 6.499, "CCSD(T)": 7.066, "ZBL": 14.7, "Kr–C": 13.36, "Molière": 16.99}, {"distance_Å": 1.8, "r²SCAN": -0.859, "LDA": -2.309, "PBE0": -0.543, "ωB97M-V": 0.028, "Hartree–Fock": 2.727, "MP2": -0.501, "CCSD(T)": 0.091, "ZBL": 8.089, "Kr–C": 6.719, "Molière": 8.199}, {"distance_Å": 2.0, "r²SCAN": -3.796, "LDA": -5.024, "PBE0": -3.457, "ωB97M-V": -2.913, "Hartree–Fock": -0.617, "MP2": -3.445, "CCSD(T)": -2.936, "ZBL": 4.627, "Kr–C": 3.428, "Molière": 4.007}], "closest_approach": {"about": "The turning point of a head-on collision with that energy in the centre-of-mass frame, by interpolating each method's energies.", "values": [{"energy_eV": 1, "distance_Å": {"r²SCAN": 1.727, "LDA": 1.678, "PBE0": 1.738, "ωB97M-V": 1.759, "Hartree–Fock": 1.873, "MP2": 1.74, "CCSD(T)": 1.762, "ZBL": 2.61, "Kr–C": 2.374, "Molière": 2.395}, "formulas'_errors_in_%_of_r²SCAN's_distance": {"ZBL": 51.1, "Kr–C": 37.5, "Molière": 38.7}, "of_the_methods_but_Hartree–Fock": {"spread_in_%_of_r²SCAN's_distance": 4.9, "against_ZBL": "all stop the atoms closer together"}}, {"energy_eV": 3, "distance_Å": {"r²SCAN": 1.668, "LDA": 1.627, "PBE0": 1.676, "ωB97M-V": 1.693, "Hartree–Fock": 1.79, "MP2": 1.68, "CCSD(T)": 1.696, "ZBL": 2.164, "Kr–C": 2.04, "Molière": 2.082}, "formulas'_errors_in_%_of_r²SCAN's_distance": {"ZBL": 29.7, "Kr–C": 22.3, "Molière": 24.8}, "of_the_methods_but_Hartree–Fock": {"spread_in_%_of_r²SCAN's_distance": 4.1, "against_ZBL": "all stop the atoms closer together"}}, {"energy_eV": 10, "distance_Å": {"r²SCAN": 1.528, "LDA": 1.499, "PBE0": 1.533, "ωB97M-V": 1.543, "Hartree–Fock": 1.602, "MP2": 1.538, "CCSD(T)": 1.547, "ZBL": 1.727, "Kr–C": 1.684, "Molière": 1.745}, "formulas'_errors_in_%_of_r²SCAN's_distance": {"ZBL": 13.0, "Kr–C": 10.2, "Molière": 14.2}, "of_the_methods_but_Hartree–Fock": {"spread_in_%_of_r²SCAN's_distance": 3.1, "against_ZBL": "all stop the atoms closer together"}}, {"energy_eV": 30, "distance_Å": {"r²SCAN": 1.312, "LDA": 1.297, "PBE0": 1.316, "ωB97M-V": 1.321, "Hartree–Fock": 1.35, "MP2": 1.318, "CCSD(T)": 1.323, "ZBL": 1.379, "Kr–C": 1.372, "Molière": 1.447}, "formulas'_errors_in_%_of_r²SCAN's_distance": {"ZBL": 5.2, "Kr–C": 4.6, "Molière": 10.3}, "of_the_methods_but_Hartree–Fock": {"spread_in_%_of_r²SCAN's_distance": 2.0, "against_ZBL": "all stop the atoms closer together"}}, {"energy_eV": 100, "distance_Å": {"r²SCAN": 1.032, "LDA": 1.026, "PBE0": 1.034, "ωB97M-V": 1.036, "Hartree–Fock": 1.047, "MP2": 1.034, "CCSD(T)": 1.037, "ZBL": 1.048, "Kr–C": 1.052, "Molière": 1.133}, "formulas'_errors_in_%_of_r²SCAN's_distance": {"ZBL": 1.5, "Kr–C": 1.9, "Molière": 9.7}, "of_the_methods_but_Hartree–Fock": {"spread_in_%_of_r²SCAN's_distance": 1.1, "against_ZBL": "all stop the atoms closer together"}}, {"energy_eV": 300, "distance_Å": {"r²SCAN": 0.781, "LDA": 0.777, "PBE0": 0.781, "ωB97M-V": 0.782, "Hartree–Fock": 0.786, "MP2": 0.781, "CCSD(T)": 0.782, "ZBL": 0.786, "Kr–C": 0.792, "Molière": 0.862}, "formulas'_errors_in_%_of_r²SCAN's_distance": {"ZBL": 0.7, "Kr–C": 1.5, "Molière": 10.5}, "of_the_methods_but_Hartree–Fock": {"spread_in_%_of_r²SCAN's_distance": 0.6, "against_ZBL": "all stop the atoms closer together"}}, {"energy_eV": 1000, "distance_Å": {"r²SCAN": 0.538, "LDA": 0.536, "PBE0": 0.537, "ωB97M-V": 0.538, "Hartree–Fock": 0.539, "MP2": 0.538, "CCSD(T)": 0.538, "ZBL": 0.545, "Kr–C": 0.551, "Molière": 0.593}, "formulas'_errors_in_%_of_r²SCAN's_distance": {"ZBL": 1.4, "Kr–C": 2.4, "Molière": 10.3}, "of_the_methods_but_Hartree–Fock": {"spread_in_%_of_r²SCAN's_distance": 0.3, "against_ZBL": "all stop the atoms closer together"}}, {"energy_eV": 3000, "distance_Å": {"r²SCAN": 0.3725, "LDA": 0.3718, "PBE0": 0.3724, "ωB97M-V": 0.3726, "Hartree–Fock": 0.373, "MP2": 0.3727, "CCSD(T)": 0.3727, "ZBL": 0.3698, "Kr–C": 0.3731, "Molière": 0.386}, "formulas'_errors_in_%_of_r²SCAN's_distance": {"ZBL": -0.7, "Kr–C": 0.2, "Molière": 3.6}, "of_the_methods_but_Hartree–Fock": {"spread_in_%_of_r²SCAN's_distance": 0.2, "against_ZBL": "all stop the atoms farther apart"}}]}, "momentum_transfer_cross_section": {"about": "The classical scattering integral of 1 − cos θ over the impact area, at that energy in the centre-of-mass frame, by our own quadrature. A calculated curve counts only where it's positive, so the pair's attraction is left out. The nuclear stopping is the energy that the moving atom loses to one at rest, integrated over the impact area, and so is that area times half its loss in a head-on collision. It's for the elements' mean masses, and leaves out electronic stopping.", "values": [{"energy_eV": 100, "area_Å²": {"r²SCAN": 3.96, "LDA": 3.89, "PBE0": 3.97, "ωB97M-V": 3.99, "Hartree–Fock": 4.1, "MP2": 3.98, "CCSD(T)": 4.0, "ZBL": 4.09, "Kr–C": 4.11, "Molière": 4.7}, "formulas'_errors_in_%_of_r²SCAN's_area": {"ZBL": 3.3, "Kr–C": 4.0, "Molière": 18.8}, "nuclear_stopping": {"Sc on Se": {"energy_in_the_laboratory_eV": 157, "eV_Å²": {"r²SCAN": 287.0, "ZBL": 296.0}}, "Se on Sc": {"energy_in_the_laboratory_eV": 276, "eV_Å²": {"r²SCAN": 504.0, "ZBL": 521.0}}}}, {"energy_eV": 300, "area_Å²": {"r²SCAN": 2.37, "LDA": 2.35, "PBE0": 2.37, "ωB97M-V": 2.38, "Hartree–Fock": 2.41, "MP2": 2.37, "CCSD(T)": 2.38, "ZBL": 2.37, "Kr–C": 2.41, "Molière": 2.84}, "formulas'_errors_in_%_of_r²SCAN's_area": {"ZBL": 0.2, "Kr–C": 1.7, "Molière": 19.8}, "nuclear_stopping": {"Sc on Se": {"energy_in_the_laboratory_eV": 471, "eV_Å²": {"r²SCAN": 516.0, "ZBL": 516.0}}, "Se on Sc": {"energy_in_the_laboratory_eV": 827, "eV_Å²": {"r²SCAN": 906.0, "ZBL": 907.0}}}}, {"energy_eV": 1000, "area_Å²": {"r²SCAN": 1.17, "LDA": 1.16, "PBE0": 1.17, "ωB97M-V": 1.17, "Hartree–Fock": 1.17, "MP2": 1.17, "CCSD(T)": 1.17, "ZBL": 1.19, "Kr–C": 1.22, "Molière": 1.43}, "formulas'_errors_in_%_of_r²SCAN's_area": {"ZBL": 2.4, "Kr–C": 4.4, "Molière": 23.1}, "nuclear_stopping": {"Sc on Se": {"energy_in_the_laboratory_eV": 1569, "eV_Å²": {"r²SCAN": 845.0, "ZBL": 866.0}}, "Se on Sc": {"energy_in_the_laboratory_eV": 2757, "eV_Å²": {"r²SCAN": 1480.0, "ZBL": 1520.0}}}}, {"energy_eV": 3000, "area_Å²": {"r²SCAN": 0.578, "LDA": 0.576, "PBE0": 0.577, "ωB97M-V": 0.578, "Hartree–Fock": 0.579, "MP2": 0.578, "CCSD(T)": 0.578, "ZBL": 0.577, "Kr–C": 0.589, "Molière": 0.659}, "formulas'_errors_in_%_of_r²SCAN's_area": {"ZBL": -0.2, "Kr–C": 1.9, "Molière": 14.0}, "nuclear_stopping": {"Sc on Se": {"energy_in_the_laboratory_eV": 4708, "eV_Å²": {"r²SCAN": 1260.0, "ZBL": 1260.0}}, "Se on Sc": {"energy_in_the_laboratory_eV": 8270, "eV_Å²": {"r²SCAN": 2210.0, "ZBL": 2200.0}}}}]}, "electronic_states": {"about": "In r²SCAN. The screening is the energy as a share of the bare nuclei's repulsion. The spin is the excess of electrons with one spin over those with the other, or 2S. Where S² is well over S(S + 1), the determinant mixes several spin states, and its spin needn't be the true ground state's. Other methods' spins are given where their lowest configuration's differs. A dipole is positive if the second atom's end is. The next configuration's energy is over the lowest's, and is given only where one that was run lies within 1 eV. It has to differ in its numbers of σ, π, δ or φ electrons, or of doubly filled orbitals.", "values": [{"distance_Å": 0.25, "screening": 0.189, "electrons": "23 σ, 24 π, 8 δ", "spin": 1, "S²": 0.75, "highest_filled_level_eV": -4.33, "dipole_D": 0.48, "starts_tried": 4}, {"distance_Å": 0.3, "screening": 0.148, "electrons": "23 σ, 24 π, 8 δ", "spin": 1, "S²": 0.76, "highest_filled_level_eV": -3.9, "dipole_D": 0.3, "starts_tried": 6}, {"distance_Å": 0.35, "screening": 0.119, "electrons": "23 σ, 24 π, 8 δ", "spin": 1, "S²": 0.76, "highest_filled_level_eV": -3.64, "dipole_D": -0.3, "starts_tried": 8}, {"distance_Å": 0.4, "screening": 0.0972, "electrons": "23 σ, 24 π, 8 δ", "spin": 1, "S²": 0.75, "highest_filled_level_eV": -4.02, "dipole_D": -0.22, "starts_tried": 8}, {"distance_Å": 0.45, "screening": 0.077, "electrons": "24 σ, 24 π, 7 δ", "spin": 1, "S²": 0.75, "highest_filled_level_eV": -4.98, "dipole_D": -3.69, "next_configuration_eV": 0.03, "starts_tried": 16}, {"distance_Å": 0.5, "screening": 0.0613, "electrons": "24 σ, 23 π, 8 δ", "spin": 1, "S²": 0.76, "highest_filled_level_eV": -4.31, "dipole_D": -2.36, "next_configuration_eV": 0.74, "starts_tried": 15}, {"distance_Å": 0.6, "screening": 0.041, "electrons": "24 σ, 23 π, 8 δ", "spin": 1, "S²": 0.76, "highest_filled_level_eV": -4.19, "dipole_D": -2.45, "next_configuration_eV": 0.75, "starts_tried": 14}, {"distance_Å": 0.7, "screening": 0.0292, "electrons": "24 σ, 24 π, 7 δ", "spin": 1, "S²": 0.75, "highest_filled_level_eV": -4.72, "dipole_D": -3.59, "next_configuration_eV": 0.71, "starts_tried": 10}, {"distance_Å": 0.8, "screening": 0.0214, "electrons": "24 σ, 24 π, 7 δ", "spin": 1, "S²": 0.75, "highest_filled_level_eV": -3.5, "dipole_D": -3.1, "starts_tried": 14}, {"distance_Å": 0.9, "screening": 0.0157, "electrons": "24 σ, 24 π, 7 δ", "spin": 1, "S²": 0.75, "highest_filled_level_eV": -2.33, "dipole_D": -2.59, "spin_in_other_methods": {"Hartree–Fock": 3}, "next_configuration_eV": 0.49, "starts_tried": 18}, {"distance_Å": 1.0, "screening": 0.0112, "electrons": "25 σ, 24 π, 6 δ", "spin": 3, "S²": 3.76, "highest_filled_level_eV": -3.3, "dipole_D": -0.03, "next_configuration_eV": 0.8, "starts_tried": 20}, {"distance_Å": 1.1, "screening": 0.00795, "electrons": "25 σ, 24 π, 6 δ", "spin": 3, "S²": 3.76, "highest_filled_level_eV": -3.16, "dipole_D": -0.77, "next_configuration_eV": 0.99, "starts_tried": 17}, {"distance_Å": 1.2, "screening": 0.00567, "electrons": "25 σ, 24 π, 6 δ", "spin": 3, "S²": 3.76, "highest_filled_level_eV": -2.43, "dipole_D": -0.94, "spin_in_other_methods": {"LDA": 1, "ωB97M-V": 1, "CCSD(T)": 1}, "next_configuration_eV": 0.19, "starts_tried": 20}, {"distance_Å": 1.3, "screening": 0.00399, "electrons": "26 σ, 24 π, 5 δ", "spin": 3, "S²": 3.76, "highest_filled_level_eV": -3.2, "dipole_D": 0.3, "spin_in_other_methods": {"LDA": 1, "ωB97M-V": 1, "MP2": 1, "CCSD(T)": 1}, "next_configuration_eV": 0.6, "starts_tried": 15}, {"distance_Å": 1.4, "screening": 0.00277, "electrons": "26 σ, 24 π, 5 δ", "spin": 3, "S²": 3.76, "highest_filled_level_eV": -2.69, "dipole_D": -0.91, "spin_in_other_methods": {"LDA": 1, "PBE0": 1, "ωB97M-V": 1, "Hartree–Fock": 1, "MP2": 1, "CCSD(T)": 1}, "next_configuration_eV": 0.05, "starts_tried": 17}, {"distance_Å": 1.5, "screening": 0.00174, "electrons": "27 σ, 24 π, 4 δ", "spin": 1, "S²": 0.76, "highest_filled_level_eV": -3.89, "dipole_D": -1.91, "starts_tried": 14}, {"distance_Å": 1.6, "screening": 0.000932, "electrons": "27 σ, 24 π, 4 δ", "spin": 1, "S²": 0.75, "highest_filled_level_eV": -3.85, "dipole_D": -2.74, "starts_tried": 14}, {"distance_Å": 1.8, "screening": -0.00015, "electrons": "27 σ, 24 π, 4 δ", "spin": 1, "S²": 0.75, "highest_filled_level_eV": -3.98, "dipole_D": -3.74, "starts_tried": 14}, {"distance_Å": 2.0, "screening": -0.000739, "electrons": "27 σ, 24 π, 4 δ", "spin": 1, "S²": 0.75, "highest_filled_level_eV": -4.21, "dipole_D": -4.5, "starts_tried": 14}]}, "convergence_with_the_basis": [{"distance_Å": 0.35, "r²SCAN_eV": {"double_zeta": 3529.4, "triple_zeta": 3491.2, "quadruple_zeta": 3488.5}, "triple_over_quadruple_in_%": 0.1}, {"distance_Å": 0.8, "r²SCAN_eV": {"double_zeta": 279.7, "triple_zeta": 275.6, "quadruple_zeta": 274.9}, "triple_over_quadruple_in_%": 0.3}, {"distance_Å": 1.3, "r²SCAN_eV": {"double_zeta": 32.16, "triple_zeta": 31.53, "quadruple_zeta": 31.43}, "triple_over_quadruple_in_%": 0.3}, {"distance_Å": 1.6, "r²SCAN_eV": {"double_zeta": 6.12, "triple_zeta": 5.991, "quadruple_zeta": 5.974}, "triple_over_quadruple_in_%": 0.3}], "against_VASP": {"about": "How close VASP's PAW files can come. These are other runs than those above: r²SCAN without spin and with Fermi smearing of 0.3 eV, for the pair and its atoms, so that both codes treat spin and occupations alike. The values are free energies. VASP had its PBE-made files, a cubic box of 11 Å and the stated cutoff. Its error is against PySCF with all electrons, and includes those of its frozen cores, its overlapping spheres, its cutoff and its box, and that of PySCF's basis. The box's reached 3.5% in tests with Cs, at 3 eV. VASP's error is given as a percentage only where the all-electron repulsion is over 3 eV. A null is a run that didn't converge or finish, as VASP's may not where its spheres overlap far.", "values": [{"distance_Å": 0.9, "all_electrons_eV": 178.9, "VASP_eV": {"Sc and Se at 400 eV": 64.12, "Sc_sv and Se at 400 eV": 126.8, "Sc_sv_GW and Se_sv_GW at 900 eV": 207.6}, "error_in_%": {"Sc and Se at 400 eV": -64.2, "Sc_sv and Se at 400 eV": -29.1, "Sc_sv_GW and Se_sv_GW at 900 eV": 16.0}}, {"distance_Å": 1.0, "all_electrons_eV": 115.7, "VASP_eV": {"Sc and Se at 400 eV": 50.45, "Sc_sv and Se at 400 eV": 84.68, "Sc_sv_GW and Se_sv_GW at 900 eV": 123.7}, "error_in_%": {"Sc and Se at 400 eV": -56.4, "Sc_sv and Se at 400 eV": -26.8, "Sc_sv_GW and Se_sv_GW at 900 eV": 6.9}}, {"distance_Å": 1.1, "all_electrons_eV": 74.78, "VASP_eV": {"Sc and Se at 400 eV": 39.85, "Sc_sv and Se at 400 eV": 57.38, "Sc_sv_GW and Se_sv_GW at 900 eV": 76.36}, "error_in_%": {"Sc and Se at 400 eV": -46.7, "Sc_sv and Se at 400 eV": -23.3, "Sc_sv_GW and Se_sv_GW at 900 eV": 2.1}}, {"distance_Å": 1.2, "all_electrons_eV": 48.58, "VASP_eV": {"Sc and Se at 400 eV": 31.34, "Sc_sv and Se at 400 eV": 39.64, "Sc_sv_GW and Se_sv_GW at 900 eV": 48.75}, "error_in_%": {"Sc and Se at 400 eV": -35.5, "Sc_sv and Se at 400 eV": -18.4, "Sc_sv_GW and Se_sv_GW at 900 eV": 0.4}}, {"distance_Å": 1.3, "all_electrons_eV": 31.72, "VASP_eV": {"Sc and Se at 400 eV": 24.25, "Sc_sv and Se at 400 eV": 27.7, "Sc_sv_GW and Se_sv_GW at 900 eV": 31.7}, "error_in_%": {"Sc and Se at 400 eV": -23.5, "Sc_sv and Se at 400 eV": -12.7, "Sc_sv_GW and Se_sv_GW at 900 eV": -0.1}}, {"distance_Å": 1.4, "all_electrons_eV": 20.05, "VASP_eV": {"Sc and Se at 400 eV": 17.89, "Sc_sv and Se at 400 eV": 18.84, "Sc_sv_GW and Se_sv_GW at 900 eV": 20.01}, "error_in_%": {"Sc and Se at 400 eV": -10.8, "Sc_sv and Se at 400 eV": -6.1, "Sc_sv_GW and Se_sv_GW at 900 eV": -0.2}}, {"distance_Å": 1.5, "all_electrons_eV": 11.71, "VASP_eV": {"Sc and Se at 400 eV": 11.9, "Sc_sv and Se at 400 eV": 11.69, "Sc_sv_GW and Se_sv_GW at 900 eV": 11.66}, "error_in_%": {"Sc and Se at 400 eV": 1.6, "Sc_sv and Se at 400 eV": -0.2, "Sc_sv_GW and Se_sv_GW at 900 eV": -0.5}}, {"distance_Å": 1.6, "all_electrons_eV": 5.828, "VASP_eV": {"Sc and Se at 400 eV": 6.529, "Sc_sv and Se at 400 eV": 6.089, "Sc_sv_GW and Se_sv_GW at 900 eV": 5.783}, "error_in_%": {"Sc and Se at 400 eV": 12.0, "Sc_sv and Se at 400 eV": 4.5, "Sc_sv_GW and Se_sv_GW at 900 eV": -0.8}}, {"distance_Å": 1.8, "all_electrons_eV": -1.024, "VASP_eV": {"Sc and Se at 400 eV": -0.708, "Sc_sv and Se at 400 eV": -0.855, "Sc_sv_GW and Se_sv_GW at 900 eV": -1.047}}, {"distance_Å": 2.0, "all_electrons_eV": -3.972, "VASP_eV": {"Sc and Se at 400 eV": -3.959, "Sc_sv and Se at 400 eV": -3.901, "Sc_sv_GW and Se_sv_GW at 900 eV": -3.985}}, {"distance_Å": 2.2, "all_electrons_eV": -4.893, "VASP_eV": {"Sc and Se at 400 eV": -4.952, "Sc_sv and Se at 400 eV": -4.854, "Sc_sv_GW and Se_sv_GW at 900 eV": -4.897}}]}, "notes_on_the_results": {"doubts": ["At 1.2 Å a coupled-cluster amplitude is over 0.25, so one determinant describes the pair poorly, and MP2 and CCSD(T) are less sure there."]}, "run_times": ["a free atom's levels in PySCF, in r²SCAN and then Hartree–Fock, to choose its frozen core, 2 runs (1 atoms): 7 to 15 s each on 16 vCPUs (AMD EPYC).", "all-electron runs of a free atom in PySCF: a search of its configurations in r²SCAN, and then LDA, PBE0, ωB97M-V, Hartree–Fock, MP2 and CCSD(T), 2 runs (1 atoms): 38 to 42 s each on 16 vCPUs (AMD EPYC, Intel Xeon).", "all-electron runs of the pair at each distance in PySCF: a search of its configurations in r²SCAN, and then LDA, PBE0, ωB97M-V, Hartree–Fock, MP2 and CCSD(T) (2 atoms): 3,947 s on 32 vCPUs (AMD EPYC).", "a search of the pair's configurations, in all-electron Hartree–Fock in PySCF (2 atoms): 1,189 s on 16 vCPUs (AMD EPYC).", "all-electron runs of a free atom in PySCF, from each high-spin filling of its s and d orbitals: r²SCAN, LDA, PBE0, ωB97M-V, Hartree–Fock, MP2 and CCSD(T) (1 atoms): 57 s on 16 vCPUs (AMD EPYC).", "a wider search of the pair's configurations, in all-electron r²SCAN in PySCF (2 atoms): 421 s on 32 vCPUs (AMD EPYC).", "all-electron r²SCAN single points without spin in PySCF, of the pair and its atoms (2 atoms): 148 s on 16 vCPUs (AMD EPYC)."]}